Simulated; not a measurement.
{"formula": "Zr2CuAu3Al2", "space_group": "P3m1", "property": "Mössbauer parameters", "of": {"nucleus": "197Au"}, "method": {"name": "r²SCAN", "program": "dft", "known_error": "Those of linear gold(I) were 11 to 38% too small, and those of square-planar gold(III) up to 1.9 mm/s off, most of all where the measured one is near zero."}, "notes": ["Spin–orbit coupling is left out, which can move the gradients at and beside Au. In our tests it moved some heavy elements' by next to nothing, and Bi's in Bi₂Se₃ by over half.", "The line was fitted to shifts from −1.47 to +2.45 mm/s, so one outside that range may be further off."], "caution": "Some of these results are doubtful; see the notes after them.", "structure": {"cell": {"a": 4.371, "c": 8.566}, "sites": [["Zr", "1a", 0, 0, 0], ["Zr", "1b", "1/3", "2/3", 0.4883], ["Cu", "1a", 0, 0, 0.3305], ["Au", "1a", 0, 0, 0.6442], ["Au", "1b", "1/3", "2/3", 0.1634], ["Au", "1b", "1/3", "2/3", 0.8343], ["Al", "1c", "2/3", "1/3", 0.263], ["Al", "1c", "2/3", "1/3", 0.7408]], "relaxed_in": "r²SCAN", "starting_structure": "a calculated one from the Open Quantum Materials Database"}, "values": {"sites": {"Au1": {"isomer_shift_mm_per_s": null, "quadrupole_splitting_mm_per_s": -0.22, "Vzz_1e21_V_per_m2": -2.08, "asymmetry": 0, "Vzz_axis": "along c (towards a neighbouring Cu)"}, "Au2": {"isomer_shift_mm_per_s": null, "quadrupole_splitting_mm_per_s": 0.57, "Vzz_1e21_V_per_m2": 5.36, "asymmetry": 0, "Vzz_axis": "along c (along its bonds to Au and Zr)"}, "Au3": {"isomer_shift_mm_per_s": null, "quadrupole_splitting_mm_per_s": -0.02}}}, "ground_state": {"method": "r²SCAN", "program": "dft", "energy_above_hull_meV_per_atom": 24, "magnetic_order": "none"}, "notes_on_the_results": {"notes": ["The parameters are for atoms at rest. Velocities are for the γ ray of 77.3 keV. The splitting has the sign of eQVzz, for the ground level's tabulated quadrupole moment Q of +547 mb (Stone, IAEA, INDC(NDS)-0833, 2021). A site's number counts its element's sites in the structure's order.", "At Au1 the isomer shift comes out as +4.41 mm/s.", "At Au2 the isomer shift comes out as +4.58 mm/s.", "At Au3 the isomer shift comes out as +4.19 mm/s.", "At Au3, a coarser mesh of k-points changes the quadrupole splitting by 0.01 mm/s.", "So its gradient, in 10²¹ V/m², isn't given as a value: Vzz = −0.21 along c (along its bonds to Au and Zr) and η = 0.", "By Löwdin's projections in the DFT code, Au1's d orbitals hold 9.54 electrons, and dxy + dx²−y² − (dxz + dyz)/2 − dz² is 0.00, with z along the axis of Vzz; Au2's d orbitals hold 9.51 electrons, and dxy + dx²−y² − (dxz + dyz)/2 − dz² is +0.02, with z along the axis of Vzz; Au3's d orbitals hold 9.54 electrons, and dxy + dx²−y² − (dxz + dyz)/2 − dz² is +0.01, with z along the axis of Vzz. These counts move charge from anions to cations, so they compare only between sites with like neighbours, and to about 0.03 electron. A positive imbalance makes Vzz more positive, but uneven p orbitals, which aren't counted, often outweigh it.", "The isomer shift is against a source in Pt, from the density at the nucleus by a straight line that is fitted to the measured shifts of 12 sites. It misses those by nearly a fifth of their range, so the shift isn't given as a value."]}, "run_times": {"this_property": ["r²SCAN single point with electric field gradients (8 atoms, 3,087 k-points): 2.3 min on 4 vCPUs (Intel Xeon).", "r²SCAN single point with electric field gradients on a coarser k-mesh as a check (8 atoms, 1,800 k-points): 72 s on 4 vCPUs (Intel Xeon).", "r²SCAN single point (8 atoms, 726 k-points): 33 s on 4 vCPUs (AMD EPYC).", "Together these used 16 vCPU-minutes."]}}